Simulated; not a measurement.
{"formula": "Ag13Ga5", "space_group": "Pm", "property": "orbital make-up of the electronic states", "method": {"name": "r²SCAN, with Löwdin's projections of the states", "program": "our DFT code", "known_error": "In our tests on 61 crystals, our DFT code and VASP agreed within 0.05 eV on a centre and 1 point on a share nine times in ten, but another choice of orbitals often changes a share by 10 to 60% of itself, and typically moves a centre by 0.1 eV, or by 0.3 for an early metal's d and 0.7 for a metal's p."}, "notes": ["Our DFT code projects the states on free atoms' orbitals, made orthogonal by Löwdin's method, and our own script averages over energy, so counts and shares are approximate.", "A shell's centre is the mean energy of the middle 80% of its filled states, over all its element's atoms, and its marks are the means around their 10% and 90% points. Its count includes its share of the bonds, so a formally empty shell has one too.", "Energies are from the Fermi level, and states are counted down to −12 eV, or −17 for Ga 4s and Ga 4p. A shell may have gaps between its marks, so its centre is a mean and needn't be a level. Weight in a distant band can pull a mark far out, and the centre too.", "Densities of states are of both spins, and are converged to about 5%, except beside narrow peaks and in dips. Those at the Fermi level are averaged over about 0.1 eV, so beside a steep edge they take in its tail.", "The rest of the states lies in shells that aren't named, such as most elements' outer s, or in no orbital, as between the atoms. Most metals' empty p shells aren't projected on, so their neighbours' counts and shares take in part of that weight."], "structure": {"cell": {"a": 7.781, "b": 2.905, "c": 13.411, "beta": 90.04}, "sites": [["Ag", "1a", 0, 0, 0], ["Ag", "1a", 0.0057, 0, 0.7004], ["Ag", "1a", 0.0522, 0, 0.3446], ["Ag", "1a", 0.4976, 0, 0.499], ["Ag", "1a", 0.5013, 0, 0.1941], ["Ag", "1a", 0.5448, 0, 0.849], ["Ag", "1a", 0.8507, 0, 0.5146], ["Ag", "1b", 0.1695, 0.5, 0.1646], ["Ag", "1b", 0.1722, 0.5, 0.5304], ["Ag", "1b", 0.2142, 0.5, 0.8501], ["Ag", "1b", 0.6643, 0.5, 0.6692], ["Ag", "1b", 0.6684, 0.5, 0.029], ["Ag", "1b", 0.7116, 0.5, 0.3441], ["Ga", "1a", 0.3487, 0, 0.0145], ["Ga", "1a", 0.3501, 0, 0.6809], ["Ga", "1a", 0.8502, 0, 0.1821], ["Ga", "1b", 0.3523, 0.5, 0.3479], ["Ga", "1b", 0.8482, 0.5, 0.847]], "relaxed_in": "r²SCAN", "starting_structure": "a calculated one from the Alexandria database"}, "values": {"filled_shells": {"Ag 4d": {"electrons_per_atom": 9.8, "centre_eV": -5.17, "lower_mark_eV": -6.4, "upper_mark_eV": -3.8}, "Ga 4s": {"electrons_per_atom": 1.4, "centre_eV": -6.57, "lower_mark_eV": -9.4, "upper_mark_eV": -1.5}, "Ga 4p": {"electrons_per_atom": 2.5, "centre_eV": -3.64, "lower_mark_eV": -7.3, "upper_mark_eV": -0.6}}, "states_at_the_fermi_level_per_eV_per_atom": 0.23, "mean_states_per_eV_per_atom_in_ranges_from_the_fermi_level": {"−1.5 to 0 eV": 0.26, "−0.3 to 0 eV": 0.24, "0 to 0.3 eV": 0.25, "0 to 1.5 eV": 0.26}, "shares_at_the_fermi_level_percent": {"Ga 4p": 46, "Ag 4d": 14, "Ga 4s": 10, "the rest": 30}, "states_at_the_fermi_level_per_eV_per_atom_of_its_element": {"Ag 4d": 0.046, "Ga 4s": 0.08, "Ga 4p": 0.39}}, "ground_state": {"method": "r²SCAN", "program": "our DFT code", "energy_above_hull_meV_per_atom": 2, "magnetic_order": "none"}, "notes_on_the_results": {"notes": ["Within 1.5 eV of the Fermi level the density of states, per eV and atom and averaged over about 0.1 eV, is highest (0.31) at −0.45 eV. Within 1.5 eV of the Fermi level it is lowest (0.21) at the upper end of that range."]}, "run_times": {"this_property": ["Our DFT code, r²SCAN single point with density of states (18 atoms, 180 k-points, 1,035-point k-mesh for the density of states): 4.8 min on 16 vCPUs (Intel Xeon)."]}}